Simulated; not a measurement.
{"formula": "ZnAl2O4", "space_group": "Fd-3m", "property": "the elastic constants, and the bulk, shear and Young's moduli, in a hybrid", "method": {"name": "small strains in a hybrid, starting from the crystal as relaxed in B3LYP", "program": "dft", "run_in": "B3LYP", "as_run": ["The DFT code strained the relaxed crystal in B3LYP. Its stresses are corrected for a coarse k-mesh by runs of r²SCAN."], "in_general": "The crystal is strained slightly along each independent direction, in the hybrid that relaxed it and its own magnetic order. Each cell's atoms are relaxed on a coarse k-mesh, and r²SCAN's change of stress on a fine one corrects for that, except in a magnetic or correlated insulator, or where a strain nearly closes r²SCAN's gap. The moduli are Hill's means at 0 K. The DFT code relaxes the crystal and each strained cell's atoms, and gives the stresses. Our own scripts combine them and fit the constants."}, "notes": ["The DFT code strained the relaxed crystal in B3LYP. Its stresses are corrected for a coarse k-mesh by runs of r²SCAN."], "structure": {"origin_choice": 2, "cell": {"a": 8.134}, "sites": [["Zn", "8a", 0.125, 0.125, 0.125], ["Al", "16d", 0.5, 0.5, 0.5], ["O", "32e", 0.2645, 0.2645, 0.2645]], "relaxed_in": "B3LYP", "starting_structure": "a measured one from the Crystallography Open Database"}, "values": {"bulk_modulus_in_GPa": 202, "shear_modulus_in_GPa": 111, "Young's_modulus_in_GPa": 282}, "notes_on_the_results": {"notes": ["Elastic constants in GPa (atoms relaxed under strains of about 1%): C₁₁ = 296, C₁₂ = 155, C₄₄ = 151.", "A polycrystal, by Hill's mean: bulk modulus 202 GPa, shear modulus 111 GPa, Young's modulus 282 GPa, Poisson's ratio 0.27.", "Held at the hybrid's lattice and not its own, and with its atoms relaxed, r²SCAN gives a bulk modulus of 195 GPa and a shear modulus of 108 GPa."]}, "run_times": {"this_calculation": ["r²SCAN relaxation in a fixed cell for the elastic constants, 3 runs (14 atoms, 5×5×5 k-mesh): from 10 s (3 steps) to 24 s (6 steps) on 4 vCPUs (AMD EPYC), summing to 55 s.", "B3LYP relaxation in a fixed cell for the elastic constants, 2 runs (14 atoms, 3×3×3 k-mesh, 3 steps): 17 to 20 s each on 16 vCPUs (AMD EPYC).", "r²SCAN single point for the elastic constants, 4 runs (14 atoms): from 3 s (3×3×3 k-mesh) to 4 s (5×5×5 k-mesh) on 4 vCPUs (AMD EPYC), summing to 14 s.", "Together these used 14 vCPU-minutes."]}}